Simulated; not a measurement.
{"formula": "BaGdZn3GaO7", "space_group": "P6_3mc", "property": "surface energy and band edges", "of": {"face": "(1 1 -2 0)", "termination": "half a plane of Zn2O4, with BaGdZnGaO3 at 1.59 Å beneath it as cut"}, "method": {"name": "r²SCAN on a slab", "program": "dft"}, "notes": ["The cut leaves half of one plane on each side, and a face that ends in a whole plane can have very different values.", "The cut breaks 10.5 Zn–O (1.92 to 2.01 Å), 7.0 Ba–O (3.20 Å) and 3.5 Ga–O (1.84 Å) bonds per nm², besides 3.5 Ba–O (3.58 Å) contacts, for the two new faces together.", "The slab is bare and stoichiometric. A learned potential (PET-OMat, with Tb for Gd) chose its cut and starting positions, from which r²SCAN relaxed it, with its middle held.", "The remaining notes are on the crystal's structure and ground state.", "The gap in r²SCAN is typically 20 to 30% too narrow, by our tests.", "r²SCAN can choose the wrong magnetic order, or give one to a crystal that really has none."], "caution": "Some of these results are doubtful; see the notes after them.", "structure": {"cell": {"a": 6.368, "c": 10.38}, "sites": [["Ba", "2b", "1/3", "2/3", 0], ["Gd", "2b", "1/3", "2/3", 0.3469], ["Zn", "6c", 0.1701, 0.8299, 0.6614], ["Ga", "2a", 0, 0, 0.4113], ["O", "2a", 0, 0, 0.2311], ["O", "6c", 0.1573, 0.8427, 0.4704], ["O", "6c", 0.4935, 0.5065, 0.2088]], "relaxed_in": "r²SCAN", "starting_structure": "a calculated one from the Open Quantum Materials Database", "slab": {"atoms": 156, "thickness_A": 19.1, "surface_cell": {"a": 10.38, "b": 11.03, "gamma": 90.0}}}, "values": {"surface_energy_J_per_m2": null, "ionisation_energy_eV": null, "electron_affinity_eV": null}, "ground_state": {"method": "r²SCAN", "program": "dft", "energy_above_hull_meV_per_atom": 0, "magnetic_order": "ferromagnetic", "kind_of_order_is_decided_in_this_method": false}, "notes_on_the_results": {"notes": ["More than 3.5 Å below the face, neighbouring atoms move 0.7 Å against each other as the slab relaxes, so it may no longer be a piece of this crystal. So its figures are unreliable, and none is given as a value.", "The remaining notes are on the crystal's structure and ground state.", "The magnetic order is undecided, since the lowest states are too close to rank with confidence.", "The gap depends on the order: in r²SCAN and on the same k-points, another state, with opposed spins and no net moment, has a gap that is 0.06 eV wider."], "on_the_method": {"known_error": "None applies, since it gives no value."}}, "run_times": {"this_property": ["The learned potential PET-OMat, first guess at the structure, which DFT may not use (26 atoms): 11 s on 4 vCPUs (AMD EPYC).", "The learned potential PET-OMat, screening and relaxations of candidate slabs, 7 runs: from 10 s (at most 96 atoms) to 9.5 min (at most 200 atoms, 8 faces) on 16 vCPUs (AMD EPYC), summing to 27 min.", "r²SCAN single point, 13 runs (spin-polarised): from 90 s (52 atoms, 4 k-points, cell with vacuum) to 2.7 h (130 atoms, 8 k-points, cell with vacuum) on 16 vCPUs, summing to 8.3 h.", "r²SCAN single point, 5 runs (26 atoms, spin-polarised): from 2.6 min (48 k-points) to 5.6 min (56 k-points) on 4 vCPUs, summing to 23 min.", "r²SCAN single point, 3 runs (130 atoms, spin-polarised, cell with vacuum): from 51 min to 81 min (both of those: 45 k-points) on 32 vCPUs, summing to 3.3 h.", "r²SCAN relaxation in a fixed cell, 3 runs (spin-polarised, cell with vacuum): from 7.6 min (52 atoms, 6 k-points, 5 steps) to 52 min (78 atoms, 6 k-points, 8 steps) on 16 vCPUs, summing to 1.7 h.", "r²SCAN relaxation in a fixed cell (156 atoms, 4 k-points, spin-polarised, cell with vacuum, 11 steps): 47 min on 32 vCPUs (AMD EPYC).", "r²SCAN single point with band energies (78 atoms, 8 k-points, bands at 14 k-points, spin-polarised, cell with vacuum): 25 min on 16 vCPUs (Intel Xeon).", "r²SCAN single point with band energies (26 atoms, 32 k-points, bands at 1 k-point, spin-polarised): 1.9 min on 4 vCPUs (Intel Xeon).", "r²SCAN single point with band energies (156 atoms, 4 k-points, bands at 12 k-points, spin-polarised, cell with vacuum): 20 min on 32 vCPUs (AMD EPYC).", "HSE06 single point, 2 runs (spin-polarised): 4.1 min (26 atoms, 32 k-points) and 1.7 h (52 atoms, 4 k-points, cell with vacuum) on 16 vCPUs.", "Together these used 345 vCPU-hours.", "These runs were for 6 cuts of its faces together."]}}